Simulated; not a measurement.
{"formula": "RbLiNpBr5", "space_group": "C2/c", "property": "relaxed structure and formation energy", "method": {"name": "r²SCAN+U (U = 1 eV on Np)", "program": "dft", "known_error": "On 18 oxides and halides of Np and Pu in our tests, each left out of the fit of its elements' energies, it missed measured formation enthalpies by 0.04 eV per atom on average, but, partly against estimated enthalpies, it put some halides 0.05 to 0.27 too low."}, "notes": ["A learned potential took the relaxation's first steps, and DFT finished it. No distortion of lower symmetry was looked for, except any that an order of spins or orbitals brings, so the crystal may be unstable against one.", "The values with spin–orbit coupling rest on a further run, with no atom moved and the spins started along c. All the others leave it out.", "The hull is built from a list of measured and predicted phases of these elements, in the same method. Most of those were relaxed by a learned potential and then loosely by DFT, which in a few left the potential's cell as it was.", "The energies of the metals with a U, and of O₂, F₂ and Cl₂, each have a shift that is fitted to measured formation enthalpies.", "In our tests on halides, partly against estimated enthalpies, the method favoured trivalent Np too much, by up to 0.25 eV per atom, which bears on the energy above the hull.", "A label such as Br1 counts that element's sites, in the structure's order.", "The formation energy is relative to bcc Rb, bcc Li, Np's fitted energy and solid Br₂.", "Our list of phases has no other structure of this formula, so none was compared.", "The moments on neptunium are the spins alone, without the orbital moment, which opposes the spin and is usually as large or larger. The real moments on neptunium, and their order, may be quite different, or they may vanish.", "Neptunium has no stable isotope, so this crystal is radioactive.", "The formation energy isn't corrected for spin–orbit coupling.", "In our tests on NpO₂ and PuO₂, the gap in r²SCAN+U was 0.9 to 1.4 eV too narrow (against the measured gaps in McCleskey et al., J. Appl. Phys. 113, 013515, 2013).", "With spin–orbit coupling a gap in r²SCAN+U is usually too narrow, so it needn't be nearer the real one than the gap without.", "r²SCAN+U can choose the wrong magnetic order, or give one to a crystal that really has none."], "caution": "Some of these results are doubtful; see the notes after them.", "structure": {"cell": {"a": 9.379, "b": 12.943, "c": 10.592, "beta": 111.87}, "sites": [["Rb", "4e", 0, 0.3582, 0.25], ["Li", "4e", 0, 0.6909, 0.25], ["Np", "4a", 0, 0, 0], ["Br", "4e", 0, 0.0935, 0.25], ["Br", "8f", 0.1163, 0.2006, 0.6151], ["Br", "8f", 0.1875, 0.4269, 0.9341]], "relaxed_in": "r²SCAN+U (U = 1 eV on Np)", "before_relaxation": {"source": "a calculated one from the Alexandria database", "space_group": "C2/c", "cell": {"a": 9.54, "b": 13.021, "c": 10.776, "beta": 112.99}, "sites": [["Rb", "4e", 0, 0.351, 0.25], ["Li", "4e", 0, 0.6929, 0.25], ["Np", "4a", 0, 0, 0], ["Br", "4e", 0, 0.0843, 0.25], ["Br", "8f", 0.1088, 0.2017, 0.6085], ["Br", "8f", 0.1906, 0.43, 0.9247]]}}, "values": {"formation_energy_eV_per_atom": -1.906, "energy_above_hull_meV_per_atom": 42, "band_gap_eV": 2.82, "gap_is_direct": true, "least_direct_gap_eV": 2.82, "density_g_per_cm3": 4.06, "volume_Å3_per_atom": 37.29, "magnetic_order": "antiferromagnetic", "kind_of_order_is_decided_in_this_method": true, "net_moment_μB_per_formula_unit": 0.0, "band_gap_with_spin_orbit_eV": 2.68, "dimensions_of_bonding": 3, "is_polar": false, "nearest_neighbours_Å": {"Li–Br": 2.52, "Np–Br": 2.9, "Rb–Br": 3.43}, "neighbours": {"Rb": "7 Br (3 at 3.43, 2 at 3.48 and 2 at 4.14 Å) [2 more Br at 4.41 Å]", "Li": "4 Br (2 at 2.52 and 2 at 2.58 Å) [LiBr₄ tetrahedron, angles 103 to 116°]", "Np": "6 Br (2 at 2.90 and 4 at 2.91 Å) [NpBr₆ octahedron, angles 83 to 97°]", "Br1": "2 Np at 2.91 Å (131° apart) and 1 Rb at 3.43 Å", "Br2": "1 Li at 2.52 Å, 1 Np at 2.90 Å and 2 Rb at 3.43 and 4.14 Å", "Br3": "1 Li at 2.58 Å, 1 Np at 2.91 Å and 1 Rb at 3.48 Å"}, "lowest_mixture_of_other_formulas": [{"formula": "Rb2NpBr5", "space_group": "Pnma", "share_of_atoms": 0.5, "formation_energy_eV_per_atom": -2.038, "structure_is_by_analogy": true}, {"formula": "LiBr", "space_group": "P6_3mc", "share_of_atoms": 0.25, "formation_energy_eV_per_atom": -1.743, "structure_is_from": "the Materials Project"}, {"formula": "NpBr3", "space_group": "P6_3/m", "share_of_atoms": 0.25, "formation_energy_eV_per_atom": -1.975, "structure_is_from": "the Materials Project"}], "energy_above_that_mixture_meV_per_atom": 42}, "notes_on_the_results": {"notes": ["The lowest orders that were compared lie within 1 meV per magnetic atom of each other, so in this method the crystal would order only below about 10 K, if at all, unless other pairs of spins couple more strongly.", "Through its 4 Br, Li shares corners with 4 Np. Through its 6 Br, Np shares corners with 4 Li and 2 Np (Np–Br–Np 131°). That count leaves out Rb.", "The LiBr in the mixture lies 7 meV per atom below its usual form, which is in space group Fm-3m (COD 9008664).", "Occupations of the f shells' natural orbitals, out of 1 for each spin, with U = 1 eV on Np: Np, majority 1.00 × 4, 0.04 × 2, 0.01 and minority 0.04, 0.03 × 2, 0.01 × 3, 0.00. These 5f orbitals are found without spin–orbit coupling, which would mix them, so the real states are combinations of them.", "The electrons with a U may settle in several states, and this is the lowest that a search found in this cell.", "The band gap is direct, at the zone-boundary point k = (0, 0, 0.5). The valence bands are as high at Γ, to within 0.01 eV. The conduction bands are as low at the zone-boundary point k = (0.5, 0.5, −0.5), to within 0.01 eV. Here k is in the reciprocal axes of the conventional cell."]}, "run_times": {"relaxation_and_ground_state": ["The learned potential PET-OMat, first guess at the structure, which DFT may not use (16 atoms): 9 s on 4 vCPUs (AMD EPYC).", "r²SCAN+U single point, 8 runs (16 atoms, spin-polarised): from 44 s (12 k-points, light settings) to 3.0 min (18 k-points) on 4 vCPUs (Intel Xeon), summing to 9.6 min.", "r²SCAN+U single point, 6 runs (spin-polarised, light settings): from 16 s (16 atoms, 18 k-points) to 62 s (32 atoms, 9 k-points) on 16 vCPUs (Intel Xeon), summing to 3.4 min.", "r²SCAN+U search for the lowest filling of the orbitals, 2 runs (16 atoms, 9 k-points, spin-polarised, light settings): 85 s to 4.2 min each on 4 vCPUs (Intel Xeon).", "r²SCAN+U relaxation, with its SCF unconverged (16 atoms, 18 k-points, spin-polarised, 2 steps): 2.4 min on 16 vCPUs (Intel Xeon).", "r²SCAN+U relaxation, 3 runs (16 atoms, spin-polarised): from 2.5 min (63 k-points, 2 steps) to 12 min (18 k-points, 11 steps) on 16 vCPUs, summing to 21 min.", "r²SCAN+U single point with band energies, 3 runs (16 atoms, spin-polarised): from 45 s (12 k-points, bands at 15 k-points) to 1.7 min (63 k-points, bands at 89 k-points) on 16 vCPUs (Intel Xeon), summing to 3.9 min.", "r²SCAN+U+SOC single point with band energies, 2 runs (16 atoms, 12 k-points): 3.4 min (bands at 15 k-points) and 18 min (with a search for the band edges over many further k-points) on 16 vCPUs (Intel Xeon).", "Together these used 15 vCPU-hours."]}}